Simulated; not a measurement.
{"material": "amorphous Ta₈₄W₁₆ oxide", "family": "optical oxide films and glasses", "design": {"base": "Ta", "second": "W", "second_percent": 16, "third": null, "third_percent": 0, "fourth": null, "fourth_percent": 0}, "nominal_atomic_percent": {"O": 72.07, "Ta": 23.46, "W": 4.47}, "method": "One cell of this glass, which learned potentials quenched from the melt and DFT then relaxed. One cell's values scatter about the glass's. Springs kept the hot anions from pairing. So fast a quench leaves more disorder than a real glass has, and the composition may really crystallise or unmix. VASP then calculated the cells in r²SCAN+rVV10 at one k-point, without spin. A learned potential proposes how the ions follow a strain or a field, and directions in which it slides are pinned. That can leave one cell's modulus a fifth too high. The moduli are Voigt's averages, an upper bound. Neighbours are counted within 1.32 times the cation's usual distance to its three nearest anions, and their means are over the cations. The mean bond length averages each kind of bond's median. The formation energy is from the elements' crystals and molecules, with no correction. The electrons' responses are plain r²SCAN's. The spectrum is of independent electrons on a finer mesh, with the empty bands raised by HSE06's shift. Tauc's line is fitted where α is 30,000 to 200,000 per cm, and no gap is given where it ends well below the cells' lowest transitions. The index is at 633 nm, from ε∞ in a finite field, with that spectrum's dispersion.", "check_against_measurements": {"summary": "Against measurements on dense films and bulk glasses of oxides and oxynitrides, this method's mean error, and its root-mean-square error in a change, were: density 1% low and 5% (45 cases); Young's modulus 18% low and 21% (29 cases); index 1% high and 3% (34 cases); dielectric constant κ 3% low and 37% (76 cases); Tauc gap 13% low and 23% (31 cases, and 1 with no value). Over amorphous materials of all sorts, they were 1% high and 2% for 50 bond lengths, and 1% high and 13% for 53 coordination numbers. No formation energy or thermal conductivity was compared.", "properties": {"density": {"bar": "met", "least_change_taken_as_resolved": "12%"}, "Young's modulus": {"bar": "missed, with an error in a change of 21% (23% among films), against a bar of 11% and 64% for predicting no change", "least_change_taken_as_resolved": "26%"}, "refractive index": {"bar": "missed, with an error in a change of 4.1% among films, against a bar of 3.5% and 19% for predicting no change", "least_change_taken_as_resolved": "7%"}, "dielectric constant κ": {"bar": "missed, with an error in a change of 37% (45% among films), against a bar of 15% and 90% for predicting no change", "least_change_taken_as_resolved": "57%"}, "Tauc gap": {"bar": "missed, with an error in a change of 23%, against a bar of 9% and 39% for predicting no change", "least_change_taken_as_resolved": "26%"}, "mean bond length": {"bar": "missed, with an error in a change of 2.7% among films, against a bar of 2% and 22% for predicting no change", "least_change_taken_as_resolved": "4%"}, "mean coordination number": {"bar": "missed, with an error in a change of 13% (15% among films), against a bar of 10% and 69% for predicting no change", "least_change_taken_as_resolved": "17%"}}}, "atoms_in_the_cell": {"O": 72, "Ta": 24, "W": 4}, "density_g_per_cm3": 6.834, "youngs_modulus_gpa": 76.15, "mean_coordination": 5.464, "mean_bond_length_angstrom": 1.929, "formation_energy_ev_per_atom": -2.898, "bulk_modulus_gpa": 54.308, "shear_modulus_gpa": 30.068, "failures": [], "structure_from_the_learned_potential": {"cubic_cell_side_angstrom": 11.523, "positions_angstrom": {"O": [[9.549, 7.871, 8.086], [1.483, 5.926, 4.769], [2.481, 9.726, 5.635], [7.867, 4.074, 0.222], [6.962, 10.694, 5.101], [2.867, 4.581, 0.843], [5.091, 6.3, 6.136], [5.927, 1.478, 4.027], [4.44, 5.067, 3.738], [7.346, 7.98, 4.109], [5.546, 2.242, 9.061], [8.09, 8.711, 9.976], [8.899, 1.109, 6.158], [9.924, 2.383, 11.357], [8.04, 3.496, 6.738], [11.054, 4.125, 5.087], [7.369, 5.387, 4.774], [1.206, 10.069, 8.22], [3.375, 7.539, 4.245], [3.811, 8.7, 7.725], [9.714, 6.439, 5.133], [7.979, 5.718, 2.307], [10.437, 10.272, 6.73], [0.379, 5.252, 7.522], [6.836, 5.91, 10.102], [1.532, 6.692, 11.026], [11.026, 2.284, 7.155], [9.528, 9.993, 4.413], [11.25, 0.161, 0.021], [10.339, 3.547, 9.015], [8.869, 0.894, 8.81], [3.586, 6.471, 9.463], [2.1, 3.083, 7.38], [0.662, 4.057, 2.391], [0.743, 7.586, 8.832], [9.248, 5.979, 9.941], [2.968, 3.765, 5.056], [9.758, 7.714, 2.863], [0.736, 1.84, 4.488], [2.714, 8.934, 1.837], [3.674, 1.422, 4.829], [9.27, 3.571, 3.26], [10.426, 10.142, 9.445], [0.862, 1.243, 9.321], [11.329, 8.944, 1.096], [6.261, 7.668, 8.473], [9.649, 10.799, 1.962], [10.868, 4.896, 0.204], [7.991, 10.24, 7.627], [8.63, 11.414, 11.218], [5.539, 4.84, 8.146], [7.857, 6.037, 7.502], [5.527, 3.516, 5.694], [8.17, 1.812, 1.643], [3.546, 11.375, 9.066], [4.646, 11.189, 6.587], [2.077, 0.54, 6.739], [6.083, 3.547, 2.657], [3.633, 2.501, 2.375], [6.444, 11.001, 9.776], [4.736, 1.266, 0.062], [1.334, 4.38, 9.751], [1.112, 6.749, 1.946], [5.006, 3.824, 11.158], [2.831, 6.084, 7.149], [7.972, 3.433, 9.322], [0.143, 7.792, 6.235], [2.304, 2.204, 11.378], [4.217, 10.369, 3.686], [0.778, 9.519, 3.581], [10.728, 1.587, 2.306], [1.679, 9.75, 10.838]], "Ta": [[2.965, 10.447, 7.359], [5.277, 11.445, 4.834], [7.786, 3.756, 2.095], [4.695, 3.063, 4.042], [6.725, 4.812, 6.404], [2.697, 9.199, 3.827], [1.447, 8.345, 0.614], [0.489, 11.003, 10.037], [0.686, 2.941, 8.574], [4.588, 7.021, 7.945], [11.159, 8.826, 7.683], [6.258, 4.169, 9.76], [8.725, 10.814, 5.971], [1.111, 5.282, 0.884], [1.763, 6.071, 8.87], [11.463, 5.852, 5.785], [3.41, 5.794, 5.093], [9.186, 2.35, 7.73], [11.117, 3.047, 3.481], [5.034, 0.683, 9.842], [9.497, 4.133, 10.669], [10.52, 9.427, 2.924], [8.314, 10.573, 9.504], [2.116, 2.074, 5.713]], "W": [[9.592, 0.879, 0.958], [8.419, 6.698, 3.81], [8.073, 7.068, 9.023], [3.677, 2.876, 0.616]]}}, "structure_relaxed_by_dft": {"cubic_cell_side_angstrom": 11.482, "positions_angstrom": {"O": [[9.52, 7.868, 8.034], [1.451, 5.93, 4.74], [2.456, 9.708, 5.638], [7.793, 4.017, 0.178], [6.933, 10.698, 5.081], [2.881, 4.583, 0.876], [5.083, 6.27, 6.108], [5.892, 1.502, 3.991], [4.407, 5.06, 3.708], [7.298, 7.928, 4.051], [5.536, 2.248, 9.054], [8.074, 8.67, 9.966], [8.943, 1.122, 6.062], [9.89, 2.36, 11.308], [8.027, 3.469, 6.681], [11.037, 4.092, 5.099], [7.333, 5.33, 4.719], [1.204, 10.052, 8.213], [3.362, 7.542, 4.254], [3.789, 8.672, 7.724], [9.667, 6.397, 5.098], [7.936, 5.682, 2.232], [10.44, 10.283, 6.691], [0.387, 5.227, 7.524], [6.837, 5.903, 10.066], [1.528, 6.67, 10.972], [11.083, 2.286, 7.115], [9.476, 9.87, 4.407], [11.22, 0.135, 0.057], [10.317, 3.526, 8.964], [8.864, 0.887, 8.734], [3.594, 6.416, 9.44], [2.174, 3.088, 7.436], [0.662, 4.025, 2.377], [0.747, 7.588, 8.804], [9.251, 5.955, 9.872], [2.92, 3.781, 5.054], [9.725, 7.639, 2.808], [0.747, 1.802, 4.457], [2.724, 8.891, 1.844], [3.662, 1.45, 4.889], [9.235, 3.56, 3.227], [10.393, 10.102, 9.415], [0.861, 1.233, 9.328], [11.29, 8.939, 1.068], [6.256, 7.654, 8.427], [9.543, 10.736, 1.966], [10.791, 4.871, 0.222], [7.975, 10.19, 7.578], [8.624, 11.372, 11.155], [5.536, 4.839, 8.125], [7.851, 6.025, 7.44], [5.492, 3.494, 5.695], [8.126, 1.787, 1.631], [3.509, 11.359, 9.067], [4.64, 11.167, 6.6], [2.055, 0.55, 6.746], [6.005, 3.532, 2.594], [3.555, 2.464, 2.414], [6.429, 10.969, 9.744], [4.716, 1.274, 0.097], [1.315, 4.384, 9.793], [1.081, 6.716, 1.92], [4.973, 3.828, 11.132], [2.814, 6.08, 7.121], [7.957, 3.417, 9.258], [0.152, 7.78, 6.2], [2.267, 2.226, 11.352], [4.19, 10.369, 3.664], [0.756, 9.501, 3.565], [10.693, 1.545, 2.319], [1.727, 9.713, 10.809]], "Ta": [[2.976, 10.425, 7.356], [5.239, 11.44, 4.824], [7.732, 3.703, 2.064], [4.653, 3.076, 4.035], [6.707, 4.792, 6.379], [2.671, 9.2, 3.821], [1.457, 8.309, 0.617], [0.515, 10.946, 10.012], [0.72, 2.937, 8.583], [4.58, 6.985, 7.918], [11.124, 8.825, 7.652], [6.242, 4.144, 9.75], [8.712, 10.779, 5.926], [1.096, 5.239, 0.859], [1.752, 6.061, 8.865], [11.408, 5.849, 5.783], [3.378, 5.793, 5.079], [9.204, 2.339, 7.658], [11.081, 3.03, 3.49], [5.016, 0.686, 9.832], [9.449, 4.104, 10.608], [10.464, 9.359, 2.883], [8.293, 10.526, 9.464], [2.073, 2.094, 5.742]], "W": [[9.586, 0.858, 0.961], [8.373, 6.64, 3.752], [8.049, 7.044, 8.982], [3.653, 2.868, 0.653]]}}, "run_times": ["melt and quench on the learned potential PET-MAD-S 1.6, 2 runs (100 atoms): 4,443 to 10,990 s each on 4 vCPUs (AMD EPYC, Intel Xeon).", "r²SCAN+rVV10 relaxation in VASP, 6 runs (100 to 104 atoms): 941 to 2,565 s each on 16 vCPUs (AMD EPYC, Intel Xeon).", "r²SCAN response to a field in VASP, 4 runs (100 to 104 atoms): 1,861 to 4,256 s each on 16 vCPUs (AMD EPYC, Intel Xeon).", "r²SCAN response to a field in VASP (again, by damped steps, as the Born charges had missed their sum rule) (100 atoms): 2,535 s on 16 vCPUs (AMD EPYC).", "r²SCAN+rVV10 force constants in VASP, 4 runs (100 to 104 atoms): 682 to 978 s each on 16 vCPUs (AMD EPYC).", "r²SCAN+rVV10 elastic constants in VASP, 6 runs (100 to 104 atoms): 935 to 2,209 s each on 16 vCPUs (AMD EPYC, Intel Xeon).", "HSE06 levels in VASP, 4 runs (100 to 104 atoms): 262 to 419 s each on 16 vCPUs (AMD EPYC, Intel Xeon).", "r²SCAN optical spectrum in VASP, 4 runs (100 to 104 atoms): 561 to 1,188 s each on 16 vCPUs (AMD EPYC, Intel Xeon).", "melt and quench on the learned potential PET-MAD-S 1.6 (with VASP's single points, to correct its pressure), 4 runs (100 to 104 atoms): 3,994 to 8,445 s each on 4 vCPUs (AMD EPYC, Intel Xeon)."]}